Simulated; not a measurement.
{"formula": "ZrFe2", "space_group": "Fd-3m", "property": "orbital make-up of the electronic states", "method": {"name": "r²SCAN, with Löwdin's projections of the states", "program": "our DFT code", "known_error": "In our tests on 61 crystals, our DFT code and VASP agreed within 0.05 eV on a centre and 1 point on a share nine times in ten, but another choice of orbitals often changes a share by 10 to 60% of itself, and typically moves a centre by 0.1 eV, or by 0.3 for an early metal's d and 0.7 for a metal's p."}, "notes": ["Our DFT code projects the states on free atoms' orbitals, made orthogonal by Löwdin's method, and our own script averages over energy, so counts and shares are approximate.", "A shell's centre is the mean energy of the middle 80% of its filled states, over all its element's atoms, and its marks are the means around their 10% and 90% points. Its count includes its share of the bonds, so a formally empty shell has one too.", "Energies are from the Fermi level, and states are counted down to −12 eV, or −17 for Zr 4d. A shell may have gaps between its marks, so its centre is a mean and needn't be a level. Weight in a distant band can pull a mark far out, and the centre too.", "Densities of states are of both spins, and are converged to about 5%, except beside narrow peaks and in dips. Those at the Fermi level are averaged over about 0.1 eV, so beside a steep edge they take in its tail.", "The rest of the states lies in shells that aren't named, such as most elements' outer s, or in no orbital, as between the atoms. Most metals' empty p shells aren't projected on, so their neighbours' counts and shares take in part of that weight.", "The remaining notes are on the crystal's structure and ground state.", "r²SCAN can give a metal moments that are too large, or that the real one lacks, and can choose the wrong order."], "values": {"filled_shells": {"Zr 4d": {"electrons_per_atom": 3.2, "centre_eV": -2.34, "lower_mark_eV": -4.4, "upper_mark_eV": -0.8}, "Fe 3d": {"electrons_per_atom": 6.7, "centre_eV": -2.57, "lower_mark_eV": -4.2, "upper_mark_eV": -1.0}}, "states_at_the_fermi_level_per_eV_per_atom": 0.6, "mean_states_per_eV_per_atom_in_ranges_from_the_fermi_level": {"−1.5 to 0 eV": 1.09, "−0.3 to 0 eV": 0.54, "0 to 0.3 eV": 0.61, "0 to 1.5 eV": 1.13}, "shares_at_the_fermi_level_percent": {"Fe 3d": 46, "Zr 4d": 31, "the rest": 22}, "states_at_the_fermi_level_per_eV_per_atom_of_its_element": {"Zr 4d": 0.57, "Fe 3d": 0.42}}, "structure": {"origin_choice": 2, "cell": {"a": 7.1}, "sites": [["Zr", "8a", 0.125, 0.125, 0.125], ["Fe", "16d", 0.5, 0.5, 0.5]], "relaxed_in": "r²SCAN", "starting_structure": "a measured one from the Crystallography Open Database"}, "ground_state": {"method": "r²SCAN", "program": "our DFT code", "energy_above_hull_meV_per_atom": 0, "magnetic_order": "ferrimagnetic"}, "notes_on_the_results": {"notes": ["Within 1.5 eV of the Fermi level the density of states, per eV and atom and averaged over about 0.1 eV, is highest (1.98) at −1.10 eV. It stays above half of that from −2.03 to −0.78 eV. Within 1.5 eV of the Fermi level it is lowest (0.21) at −0.50 eV."]}, "run_times": {"this_property": ["Our DFT code, r²SCAN single point with density of states (6 atoms, 9×9×9 k-mesh, 16×16×16 k-mesh for the density of states, spin-polarised): 18 s on 4 vCPUs (AMD EPYC)."]}}